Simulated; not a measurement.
{"formula": "AgCSO3F3", "space_group": "R-3", "property": "surface energy and band edges", "of": {"face": "(1 0 -1 1)", "termination": "F, with O (out of AgO) at 0.14 Å, F at 0.89 Å, C (out of CF) at 1.07 Å, S at 1.32 Å, O at 1.40 Å, F (out of CF) at 2.14 Å, O at 2.57 Å, Ag (out of AgO) at 3.06 Å and F at 4.42 Å beneath it as cut"}, "method": {"name": "r²SCAN+rVV10 on a slab, with HSE06 for the band edges that are marked so", "program": "dft", "known_error": "In our tests on ten faces, ionisation energies were on average 0.4 eV off in HSE06 and 0.8 in r²SCAN, and up to 1.1 and 1.7 too low (MgO), and seven faces' affinities 0.3 and 0.4 eV off on average, and up to 0.9 and 1.2; the surface energy is untested."}, "notes": ["The band edges are the crystal's own, and leave out the face's states in the gap.", "Layers, chains or molecules can stay where the learned potential left them, with forces under the limit, so the outer atoms' moves are unsure.", "The cut isn't flat, but goes round some atoms.", "The cut breaks 10.6 Ag–O (2.46 to 2.48 Å) bonds per nm², for the two new faces together.", "The slab is bare and stoichiometric. A learned potential (PET-OMat) chose its cut and starting positions, from which r²SCAN+rVV10 relaxed it, with its middle held. A reconstruction may have been missed.", "The remaining notes are on the crystal's structure and ground state.", "r²SCAN+rVV10 puts Cu's and Ag's filled d levels too high, so such a compound's gap is typically 0.8 to 1.5 eV too narrow, and can close."], "caution": "Some of these results are doubtful; see the notes after them.", "values": {"surface_energy_J_per_m2": 0.32, "ionisation_energy_eV": 8.32, "electron_affinity_eV": 4.99, "ionisation_energy_hse06_eV": 9.36, "electron_affinity_hse06_eV": 4.63, "gap_at_face_eV": 2.53, "filled_surface_states_above_valence_top_eV": 0.8, "tensile_surface_stress_averaged_over_directions_N_per_m": -0.1, "outer_atoms_move_out_from_slab_middle_A": {"F": -0.52}}, "structure": {"cell": {"a": 5.147, "c": 32.538}, "sites": [["Ag", "6c", 0, 0, 0.1654], ["C", "6c", 0, 0, 0.3831], ["S", "6c", 0, 0, 0.4399], ["O", "18f", 0.0072, 0.2784, 0.451], ["F", "18f", 0.0277, 0.2562, 0.6304]], "relaxed_in": "r²SCAN+rVV10", "starting_structure": "a measured one from the Crystallography Open Database", "slab": {"atoms": 90, "thickness_A": 22.1, "surface_cell": {"a": 5.15, "b": 11.25, "gamma": 103.2}}}, "ground_state": {"method": "r²SCAN+rVV10", "program": "dft", "energy_above_hull_meV_per_atom": 127, "magnetic_order": "none"}, "notes_on_the_results": {"notes": ["Relaxing moves F atoms by up to 1.8 Å, so the values are of a face that has rearranged, and may no longer end as it was cut.", "Another cut of this face gives 0.21 J/m².", "The remaining notes are on the crystal's structure and ground state.", "Its volume ends 6% smaller than in the measured structure from which it began. The calculation leaves out thermal and zero-point expansion."]}, "run_times": {"this_property": ["The learned potential PET-OMat, first guess at the structure, which DFT may not use (18 atoms): 9 s on 4 vCPUs (AMD EPYC).", "The learned potential PET-OMat, screening and relaxations of candidate slabs, 4 runs: from 63 s (at most 128 atoms, 1 face) to 14 min (at most 128 atoms, 14 faces) on 16 vCPUs (AMD EPYC), summing to 29 min.", "r²SCAN+rVV10 relaxation in a fixed cell, 8 runs (cell with vacuum): from 8 s (18 atoms, 16 k-points, 6 steps) to 2.0 min (90 atoms, 8 k-points, 12 steps) on 16 vCPUs (AMD EPYC), summing to 8.9 min.", "r²SCAN+rVV10 single point, 5 runs (18 atoms): from 7 s (16 k-points, cell with vacuum) to 17 s (48 k-points) on 4 vCPUs (AMD EPYC), summing to 60 s.", "r²SCAN+rVV10 single point, 10 runs (cell with vacuum): from 10 s (36 atoms, 16 k-points) to 54 s (126 atoms, 6 k-points) on 16 vCPUs (AMD EPYC), summing to 4.8 min.", "r²SCAN+rVV10 single point with band energies, 4 runs (cell with vacuum): from 16 s (36 atoms, 16 k-points, bands at 14 k-points) to 2.2 min (126 atoms, 6 k-points, bands at 17 k-points) on 16 vCPUs (AMD EPYC), summing to 5.0 min.", "r²SCAN+rVV10 single point with band energies, 2 runs (18 atoms, bands at 1 k-point): 7 s (25 k-points) and 8 s (32 k-points) on 4 vCPUs (AMD EPYC).", "HSE06 single point with band energies (18 atoms, 25 k-points, bands at 1 k-point): 17 s on 16 vCPUs (AMD EPYC).", "HSE06 single point, 4 runs (cell with vacuum): from 12 s (18 atoms, 9 k-points) to 3.1 min (90 atoms, 4 k-points) on 16 vCPUs (AMD EPYC), summing to 6.5 min.", "Together these used 15 vCPU-hours.", "These runs were for 4 cuts of its faces together."]}}